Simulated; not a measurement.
{"formula": "AgP15", "space_group": "P-1", "property": "point defect", "of": {"defect": "P vacancy", "site": ["P", "2i", 0.3667, 0.5488, 0.6286]}, "method": {"name": "DD-RSH-CAM supercell at one k-point, with the atoms held where r²SCAN+rVV10 left them after a search in PBEsol, and corrected for its size", "program": "VASP 6.6.1, with our DFT code for the band gap and the permittivities, and pydefect 0.10.1 for the correction", "known_error": "This sort of defect wasn't checked systematically, but donors' levels deeper than 0.1 eV were 0.4 eV from measured ones on average, and anion vacancies' 0.2 eV."}, "notes": ["The remaining notes are on the crystal's structure and ground state.", "The gap in r²SCAN+rVV10 is typically 20 to 30% too narrow, by our tests."], "values": {"host_band_gap_eV": 1.67, "stable_charges": [1, -1], "further_charges_may_be_stable": true, "transition_levels": [{"charges": "+1/-1", "above_valence_band_eV": 1.13, "below_conduction_band_eV": 0.54}]}, "structure": {"cell": {"a": 6.986, "b": 8.995, "c": 11.19, "alpha": 100.17, "beta": 99.12, "gamma": 106.04}, "sites": [["Ag", "2i", 0.1678, 0.2754, 0.5006], ["P", "2i", 0.0398, 0.8372, 0.3475], ["P", "2i", 0.0568, 0.4525, 0.2275], ["P", "2i", 0.1099, 0.2362, 0.8538], ["P", "2i", 0.1206, 0.6519, 0.6434], ["P", "2i", 0.1682, 0.8271, 0.0722], ["P", "2i", 0.1813, 0.4949, 0.9027], ["P", "2i", 0.1966, 0.0773, 0.1479], ["P", "2i", 0.2446, 0.6856, 0.3464], ["P", "2i", 0.2684, 0.0797, 0.3506], ["P", "2i", 0.2797, 0.8825, 0.7758], ["P", "2i", 0.3667, 0.5488, 0.6286], ["P", "2i", 0.4111, 0.7758, 0.21], ["P", "2i", 0.459, 0.5674, 0.8262], ["P", "2i", 0.449, 0.9979, 0.651], ["P", "2i", 0.4857, 0.177, 0.095]], "relaxed_in": "r²SCAN+rVV10", "starting_structure": "a calculated one from the Materials Project"}, "ground_state": {"method": "r²SCAN+rVV10", "program": "our DFT code", "energy_above_hull_meV_per_atom": 6, "magnetic_order": "none"}, "notes_on_the_results": {"notes": ["Charges from +3 to −1 were calculated, in a supercell of 64 atoms whose images lie 9.7 Å apart. There, at one k-point, VASP relaxed 16 defect structures with PBEsol, and then, with r²SCAN+rVV10, the best at each charge that the defect held. A relaxation stops, often at its first step in the second functional, once it is predicted to gain under 4 meV more in the first or 8 meV in the second, and that gain is counted. One that runs out of steps may have up to 50 meV left. The size correction (after Kumagai and Oba) uses a static permittivity of 8.7 to 13.1 by axis. Of three sites it is on the one that is lowest at a charge of +1, by 0.98 and 1.74 eV in PBEsol. Its other charges were started only there, and on another site its levels may differ. Of the 15 sites that P has, only three were calculated.", "VASP then ran DD-RSH-CAM on three of the defect's structures and on the perfect cell, with the atoms held. Those are the states that were stable in r²SCAN or might become so, and the hybrid hasn't tested any other charge. The valence-band top is the perfect cell's highest level, moved by r²SCAN's step from its k-point to the true top, and the gap of 1.7 eV is DD-RSH-CAM's by our DFT code. DD-RSH-CAM's share of exact exchange falls from 100% at short range to 10% at long range, which is the inverse of the crystal's electronic permittivity, and is half way between at 0.4 Å.", "As the Fermi level rises through the gap, the defect's charge goes from +1 to −1. (+1/−1) lies 1.13 eV above the valence-band top and 0.54 eV below the conduction-band bottom. It takes more than one electron at once, but there the charge 0 lies 0.04 eV higher, so near that a negative U isn't shown.", "Counting from the valence-band top, the study from r²SCAN+rVV10's energies, in HSE06's gap of 1.6 eV, has (+1/−1) at 0.95 eV. That puts (+1/−1) 0.69 eV below HSE06's conduction-band bottom.", "At a charge of +1, its 2 nearest P (at first 2.17 Å away) move about 0.45 Å inwards, and its nearest Ag (at first 2.50 Å away) moves about 0.5 Å outwards. At a charge of −1, its 2 nearest P (at first 2.17 Å away) move about 0.1 Å inwards, and its nearest Ag (at first 2.50 Å away) moves about 0.3 Å outwards."]}, "run_times": {"this_property": ["Our DFT code, r²SCAN DFPT permittivity and Born charges with their ground state (32 atoms, 48 k-points, 480-point k-mesh for the field's response in a reduced basis): 11 min on 32 vCPUs (Intel Xeon).", "Our DFT code, RPA@r²SCAN dielectric matrix at one q-point with its ground state (32 atoms, 2 k-points, 2,707 empty bands, 100 eV screening cutoff): 4.5 min on 16 vCPUs (Intel Xeon).", "Our DFT code, DD-RSH-CAM single point (32 atoms, 18 k-points): 2.2 min on 32 vCPUs (AMD EPYC).", "Our DFT code, DD-RSH-CAM's screened stand-in single point with band energies (32 atoms, 18 k-points, bands at 4 k-points): 4.1 min on 32 vCPUs (Intel Xeon).", "Our DFT code, r²SCAN single point (32 atoms, 18 k-points): 18 s on 4 vCPUs (Intel Xeon 6975P-C).", "Our DFT code, r²SCAN single point (32 atoms, 72 k-points): 4 s on one H100 GPU.", "Our DFT code, r²SCAN single point with band energies, 3 runs (32 atoms, 18 k-points): from 4 s (bands at 30 k-points) to 5 s (bands at 82 k-points) on one H100 GPU, summing to 14 s.", "Our DFT code, r²SCAN single point with band energies (32 atoms, 18 k-points, bands at 15 k-points): 47 s on 4 vCPUs (Intel Xeon 6975P-C).", "Our DFT code, r²SCAN single point with band energies, 2 runs (32 atoms): 8 s (18 k-points, bands at 15 k-points) and 19 s (30 k-points, bands at 4 k-points) on 16 vCPUs.", "Our DFT code, HSE06 single point with band energies (32 atoms, 18 k-points, bands at 4 k-points): 8.5 min on 32 vCPUs (Intel Xeon).", "Our DFT code, r²SCAN DFPT Γ-point phonons, permittivity and Born charges with their ground state (32 atoms, 48 k-points, 480-point k-mesh for the field's response in a reduced basis): 62 min on 32 vCPUs (AMD EPYC).", "pydefect, finite-size charge corrections, 17 runs: 2 to 4 s each on 4 vCPUs (Intel Xeon), summing to 49 s.", "Its runs, timed or not, include those on the perfect crystal, and the semilocal search for the defect's structures."]}}